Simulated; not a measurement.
{"formula": "MnAl2O4", "space_group": "Imma", "property": "band gap and magnetic moments under pressure", "method": {"name": "r²SCAN+U (U = 1.7 eV on Mn), from cells of slightly less and more volume with the shape and atoms relaxed, at 0 K", "program": "dft", "known_error": "In our tests of r²SCAN on nine mostly stiff crystals without moments, the gap's dE/d ln V was on average 1.0 eV from the measured one and its dE/dP 7 meV per GPa, though a soft crystal's error per GPa can be many times that, and those tests say nothing of a magnet's slopes."}, "notes": ["The remaining notes are on the crystal's structure and ground state.", "In our tests on oxides of divalent Mn or Ni, the gap in r²SCAN with a U was mostly too narrow, by up to 1.8 eV.", "r²SCAN+U can choose the wrong magnetic order, or give one to a crystal that really has none."], "values": {"gap_slope_with_pressure_meV_per_GPa": 13.2, "gap_slope_with_log_volume_eV": -2.71, "least_direct_gap_slope_with_log_volume_eV": -2.71, "log_moment_slope_with_log_volume": 0.1, "hydrostatic_bulk_modulus_GPa": 205}, "measured": ["Measured on MnAl2O4 (Fd-3m): bulk modulus 200 GPa (single crystal, Brillouin scattering)."], "structure": {"cell": {"a": 5.682, "b": 5.88, "c": 8.263}, "sites": [["Mn", "4c", 0.25, 0.25, 0.25], ["Al", "4a", 0, 0, 0], ["Al", "4e", 0, 0.25, 0.6381], ["O", "8h", 0, 0.0119, 0.7714], ["O", "8i", 0.236, 0.25, 0.9915]], "relaxed_in": "r²SCAN+U (U = 1.7 eV on Mn)", "starting_structure": "a guess, made by putting other elements into another crystal's structure, and relaxing or resizing it with learned potentials"}, "ground_state": {"method": "r²SCAN+U", "program": "dft", "energy_above_hull_meV_per_atom": 125, "band_gap_eV": 2.24, "magnetic_order": "antiferromagnetic"}, "notes_on_the_results": {"notes": ["With 2% less and more volume (steps of 0.02 in ln V), and the shape and atoms relaxed, in the same magnetic order, the pressure changes by +4.27 and −3.94 GPa, which is a bulk modulus of 205 GPa. Each 1% of volume changes a by 0.40%, b by 0.34% and c by 0.25%.", "The r²SCAN+U gap changes by +56 meV when squeezed and by −53 meV when stretched, so dE/d ln V is −2.71 eV and dE/dP is 13.2 meV per GPa.", "The gap stays direct, so the least direct gap has nearly the same slope.", "The integral of the spin density's size, which is 0.69 μB per atom, changes by −0.20% when squeezed and by +0.20% when stretched, so d ln m/d ln V is 0.10.", "The remaining notes are on the crystal's structure and ground state.", "The crystal lies 125 meV per atom above another structure of this formula, one from the Materials Project in space group Fd-3m."]}, "run_times": {"this_property": ["r²SCAN+U relaxation in a fixed cell, 6 runs (28 atoms, 150 k-points, spin-polarised): from 17 s (1 step) to 38 s (4 steps) on 16 vCPUs, summing to 2.9 min.", "r²SCAN+U single point with band energies, 3 runs (28 atoms, 150 k-points, bands at 47 k-points, spin-polarised): 21 to 31 s each on 16 vCPUs (Intel Xeon), summing to 73 s.", "Together these used 65 vCPU-minutes."]}}